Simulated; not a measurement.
{"title": "SiH₄(g) → SiH₃* + H*, at two bonded surface atoms (bare Ge and bare Ge) on otherwise H-covered Si(110)", "sort": "dissociative adsorption", "process": "epitaxy on Si from the vapour, or its doping, pretreatment or contamination", "equation": "SiH₄(g) → SiH₃* + H*", "surface": "H-covered Si(110): unreconstructed. Each dangling bond bears H, except at the reacting site. The site is two bonded surface atoms (Ge and Ge), which are bare. What it costs to uncover a site isn't counted. In the equation, * marks a group on the surface.", "molecules": ["silane"], "series": [{"series": "dissociative adsorption, as the site's atoms change (reaction: SiH₄(g) → SiH₃* + H*; crystal: Si; face: (110); cover of the other sites: H; site: two bonded surface atoms)", "what_changes": "the site's atoms", "here": "at two bonded surface atoms (bare Ge and bare Ge)"}, {"series": "dissociative adsorption, as the face changes (reaction: SiH₄(g) → SiH₃* + H*; crystal: Si; cover of the other sites: H; site's atoms: Ge and Ge)", "what_changes": "the face", "here": "(110), at two bonded surface atoms (bare Ge and bare Ge)"}, {"series": "dissociative adsorption, as the reaction changes (crystal: Si; face: (110); cover of the other sites: H; at two bonded surface atoms (bare Ge and bare Ge))", "what_changes": "the reaction", "here": "SiH₄(g) → SiH₃* + H*"}], "method": {"slab": "The slab has 5 atomic layers, and was built at the bulk's r²SCAN+rVV10 lattice constants. Its lowest layer is held, as is the underside's ending of H. The top's reconstruction and cover were chosen, and weren't tested against others. For this record DFT relaxed all but the 24 held atoms of the slab's 82 (Ge₂Si₅₈H₂₂), in a periodic cell of 11.53 by 10.87 Å at 90° (1.25 nm²) that is 25 Å high.", "dft": "Plane-wave PAW DFT in our DFT code, with a cutoff of 510 eV (around which the plane waves fade out), a 2×2 mesh of k-points shifted from Γ by 0.5 and 0.5 of a step, Gaussian smearing of 0.02 eV and a dipole correction. Each gas is one molecule in a box, at the same cutoff. Structures were converged on r²SCAN+rVV10's own forces, to 0.03 eV/Å unless a doubt says otherwise, by our optimiser, in which a learned potential only chooses the next point. Each energy is then a single point with a search for lower electronic states, magnetic ones included. The values in HSE06-D3(BJ), rev-vdW-DF2 and RPBE are such single points on r²SCAN+rVV10's structures, and not those methods' own minima or saddles. RPBE has no dispersion term, so can put a state that dispersion binds, as it does a large adsorbed molecule, far too high.", "search": "Paths were searched with the potential PET-MAD (PET-MAD-S 1.6, learned from r²SCAN without spin), with D3(BJ) added. From 2 choices of reacting atoms it relaxed 101 poses with the bonds half made, tried to climb from 8 of them to saddles, and drove the bonds from 10 other starts, and found 11 paths, repeats included. 3 of the lowest paths were then tried in DFT. The record gives one that runs downhill from the gas if there is one, and otherwise the lowest, preferring those without side reactions. Each saddle has a negative curvature in DFT, and was followed down on both sides. A lower path, or another reaction altogether, may exist. Any barrier between the gas and the path's start wasn't searched for in DFT.", "clusters": "A value “on a cluster” is the slab's in HSE06-D3(BJ), plus the named method's less HSE06-D3(BJ)'s on H16Ge2Si5, which is cut from each structure around the reacting atoms, with H on its 10 cut bonds. A gas is its own cluster. Those runs are our DFT code's, all-electron and scalar-relativistic, with the functionals in x2c-TZVPPall with added diffuse functions, and with no counterpoise correction. CCSD(T) is on restricted Hartree–Fock orbitals, with a frozen core and frozen natural orbitals, in x2c-TZVPPall, and MP2 adds the step to x2c-QZVPPall with diffuse functions, without extrapolating. Whatever the cluster leaves out, such as most of a molecule's binding by dispersion, stays the hybrid's. As a test of the cut, the change from r²SCAN+rVV10 to HSE06-D3(BJ) in the barrier differs by 0.03 eV between cluster and slab, or 4% of that value.", "zero_point_terms": "They are harmonic, from the vibrations of 13 atoms at and around the reacting bonds, with all the others held. Each is for r²SCAN+rVV10's own states, and needn't suit a method whose value is between others.", "warnings": "The optimiser's points go through the program's interface for dynamics, which can warn of a trajectory's energy whenever the search jumps to an unrelated structure. A real change of electronic state at a given structure shows against its single point, and is then listed as a doubt."}, "known_errors": ["This sort of step missed our check against measurements. Against 3 measured activation energies of hydrides' and HCl's sticking on Si(001) and Ge(001), with zero-point terms added and the lowest of our mechanisms for each, r²SCAN+rVV10 was off by 0.33 eV on average (98% of their mean size), and too low in each. On the same structures the error was 0.26 eV (77%) in HSE06-D3(BJ), 0.21 eV (62%) in rev-vdW-DF2, 0.19 eV (57%) in RPBE. An apparent activation energy of sticking is only a rough measure of the saddle's energy from the gas.", "In 94 random steps of this kind, a second search with two to four times the tries found a path more than 0.1 eV lower, or one with no barrier, in 6, where barriers averaged 1.0 eV. Six slower ones hadn't ended, and neither search can find a mechanism that wasn't among its routes.", "On our structures, mostly of non-metals, VASP's single points repeated 133 of r²SCAN+rVV10's barriers to 0.008 eV on average (1% of their mean size), and 159 reaction energies to 0.012 eV (1%). A finer k-mesh moved such values by under 0.01 eV on average (under 1%), and by 0.17 eV at most.", "Energies are electronic ones, extrapolated to no smearing, with no zero-point, thermal or entropy terms and no spin–orbit coupling. They hold for this slab and coverage, and the slab's size wasn't varied for this case."], "reacting_bonds": {"site_and_mechanism": "SiH₃ goes to a surface Ge atom and H to the other", "bonds_to_form": ["Si83–Ge2", "H84–Ge5"], "bonds_to_break": ["Si83–H84"]}, "outcome": "One saddle was found on the path.", "values": [{"quantity": "barrier", "definition": "The energy of the saddle less that of the path's start.", "eV": {"r²SCAN+rVV10": 0.67, "CCSD(T) on a cluster": 0.82, "HSE06-D3(BJ)": 0.74, "rev-vdW-DF2": 0.81, "RPBE": 0.77, "ωB97M-V on a cluster": 0.86}, "agreement": "The slab's 3 methods with dispersion span 0.14 eV, or 21% of r²SCAN+rVV10's value.", "zero_point_term_to_add_eV": {"r²SCAN+rVV10": -0.02}}, {"quantity": "saddle's energy from the gas", "definition": "The energy of the saddle less that of the reactants apart. It's negative where the saddle lies below the gas's level.", "eV": {"r²SCAN+rVV10": 0.36, "CCSD(T) on a cluster": 0.49, "HSE06-D3(BJ)": 0.31, "rev-vdW-DF2": 0.52, "RPBE": 0.96, "ωB97M-V on a cluster": 0.48}, "agreement": "The slab's 3 methods with dispersion agree on the sign, and span 0.21 eV, or 58% of r²SCAN+rVV10's value. RPBE, without dispersion, has the same sign as r²SCAN+rVV10.", "zero_point_term_to_add_eV": {"r²SCAN+rVV10": 0.02}}, {"quantity": "reverse barrier", "definition": "The energy of the saddle less that of the path's end.", "eV": {"r²SCAN+rVV10": 2.1, "CCSD(T) on a cluster": 2.31, "HSE06-D3(BJ)": 2.16, "rev-vdW-DF2": 1.92, "RPBE": 1.89, "ωB97M-V on a cluster": 2.28}, "agreement": "The slab's 3 methods with dispersion span 0.24 eV, or 11% of r²SCAN+rVV10's value.", "zero_point_term_to_add_eV": {"r²SCAN+rVV10": -0.04}}, {"quantity": "largest rise", "definition": "Each method's own largest rise from one state to a later one, between the reactants and the products, among the states that it calculated. In r²SCAN+rVV10 it's from the path's start to the saddle.", "eV": {"r²SCAN+rVV10": 0.67, "CCSD(T) on a cluster": 0.82, "HSE06-D3(BJ)": 0.74, "rev-vdW-DF2": 0.81, "RPBE": 0.96, "ωB97M-V on a cluster": 0.86}, "agreement": "The slab's 3 methods with dispersion span 0.14 eV, or 21% of r²SCAN+rVV10's value.", "zero_point_term_to_add_eV": {"r²SCAN+rVV10": -0.02}}, {"quantity": "adsorption energy", "definition": "The energy of the path's start less that of the reactants apart. It's negative where the gas binds, before it reacts. Only places near the reacting sites were searched.", "eV": {"r²SCAN+rVV10": -0.32, "CCSD(T) on a cluster": -0.33, "HSE06-D3(BJ)": -0.43, "rev-vdW-DF2": -0.29, "RPBE": 0.18, "ωB97M-V on a cluster": -0.38}, "agreement": "The slab's 3 methods with dispersion agree on the sign, and span 0.14 eV, or 44% of r²SCAN+rVV10's value. RPBE, without dispersion, has the opposite sign to r²SCAN+rVV10.", "zero_point_term_to_add_eV": {"r²SCAN+rVV10": 0.04}}, {"quantity": "reaction energy", "definition": "The energy of the path's end less that of the reactants apart. It's negative where the step releases energy. The product is the minimum in which this path ends, and may not be the lowest.", "eV": {"r²SCAN+rVV10": -1.74, "CCSD(T) on a cluster": -1.82, "HSE06-D3(BJ)": -1.85, "rev-vdW-DF2": -1.4, "RPBE": -0.93, "ωB97M-V on a cluster": -1.8}, "agreement": "The slab's 3 methods with dispersion agree on the sign, and span 0.45 eV, or 26% of r²SCAN+rVV10's value. RPBE, without dispersion, has the same sign as r²SCAN+rVV10.", "zero_point_term_to_add_eV": {"r²SCAN+rVV10": 0.06}}], "rate_constants": {"about": "log₁₀ of rates in s⁻¹ over one saddle at one site, by harmonic transition-state theory. Each takes its method's energies, and r²SCAN+rVV10's quantum vibrations of the atoms that the zero-point terms cover, with those under 50 cm⁻¹ raised to that. The spread is that of the methods with dispersion. It isn't the whole error, since tunnelling, other paths, anharmonic motion and the other atoms' entropy are left out. None is given where a barrier is too low for the theory, or from a molecule that the method binds by under 3kT. They haven't been checked against measurements, and aren't rates of growth or etching.", "tables": [{"of": "From the gas over the saddle. It's for a free site and an ideal gas at 1 Torr, and holds while adsorbed molecules mostly desorb again. None is given where they would mostly fill the site.", "rates": [{"celsius": 400, "log10_per_second": {"r²SCAN+rVV10": -0.3, "CCSD(T) on a cluster": -1.3, "HSE06-D3(BJ)": 0.0, "rev-vdW-DF2": -1.6, "RPBE": -4.8, "ωB97M-V on a cluster": -1.2}, "spread_in_decades": 1.6}, {"celsius": 600, "log10_per_second": {"r²SCAN+rVV10": 0.4, "CCSD(T) on a cluster": -0.3, "HSE06-D3(BJ)": 0.7, "rev-vdW-DF2": -0.5, "RPBE": -3.0, "ωB97M-V on a cluster": -0.3}, "spread_in_decades": 1.2}, {"celsius": 800, "log10_per_second": {"r²SCAN+rVV10": 1.0, "CCSD(T) on a cluster": 0.3, "HSE06-D3(BJ)": 1.2, "rev-vdW-DF2": 0.2, "RPBE": -1.9, "ωB97M-V on a cluster": 0.4}, "spread_in_decades": 1.0}, {"celsius": 1000, "log10_per_second": {"r²SCAN+rVV10": 1.3, "CCSD(T) on a cluster": 0.8, "HSE06-D3(BJ)": 1.5, "rev-vdW-DF2": 0.7, "RPBE": -1.0, "ωB97M-V on a cluster": 0.9}, "spread_in_decades": 0.8}]}, {"of": "From the path's start over the saddle. The molecule can desorb instead, so this doesn't rank gases by how readily they react.", "rates": [{"celsius": 400, "log10_per_second": {"r²SCAN+rVV10": 6.8, "CCSD(T) on a cluster": 5.7, "HSE06-D3(BJ)": 6.2, "rev-vdW-DF2": 5.8, "RPBE": null, "ωB97M-V on a cluster": 5.4}, "spread_in_decades": 1.4}, {"celsius": 600, "log10_per_second": {"r²SCAN+rVV10": 7.9, "CCSD(T) on a cluster": 7.0, "HSE06-D3(BJ)": 7.5, "rev-vdW-DF2": 7.1, "RPBE": null, "ωB97M-V on a cluster": 6.8}, "spread_in_decades": 1.1}, {"celsius": 800, "log10_per_second": {"r²SCAN+rVV10": 8.6, "CCSD(T) on a cluster": 7.9, "HSE06-D3(BJ)": 8.2, "rev-vdW-DF2": null, "RPBE": null, "ωB97M-V on a cluster": 7.7}}, {"celsius": 1000, "log10_per_second": {"r²SCAN+rVV10": null, "CCSD(T) on a cluster": null, "HSE06-D3(BJ)": 8.8, "rev-vdW-DF2": null, "RPBE": null, "ωB97M-V on a cluster": 8.3}}]}, {"of": "Backwards from the path's end over the saddle.", "rates": [{"celsius": 400, "log10_per_second": {"r²SCAN+rVV10": -2.6, "CCSD(T) on a cluster": -4.2, "HSE06-D3(BJ)": -3.0, "rev-vdW-DF2": -1.3, "RPBE": -1.0, "ωB97M-V on a cluster": -3.9}, "spread_in_decades": 2.9}, {"celsius": 600, "log10_per_second": {"r²SCAN+rVV10": 1.0, "CCSD(T) on a cluster": -0.2, "HSE06-D3(BJ)": 0.6, "rev-vdW-DF2": 2.0, "RPBE": 2.2, "ωB97M-V on a cluster": -0.1}, "spread_in_decades": 2.2}, {"celsius": 800, "log10_per_second": {"r²SCAN+rVV10": 3.2, "CCSD(T) on a cluster": 2.2, "HSE06-D3(BJ)": 2.9, "rev-vdW-DF2": 4.0, "RPBE": 4.2, "ωB97M-V on a cluster": 2.4}, "spread_in_decades": 1.8}, {"celsius": 1000, "log10_per_second": {"r²SCAN+rVV10": 4.8, "CCSD(T) on a cluster": 3.9, "HSE06-D3(BJ)": 4.5, "rev-vdW-DF2": 5.4, "RPBE": 5.6, "ωB97M-V on a cluster": 4.0}, "spread_in_decades": 1.5}]}]}, "states": {"about": "All of these are r²SCAN+rVV10's, unless a key names another method. An atom's number is its place in the cell, and a bonded neighbour is any atom within about 1.3 times the sum of the covalent radii, which at a saddle can be a mere contact. Energies count from the surface before the step, with any arriving gas far away. An imaginary wavenumber is from DFT's curvature along a direction that the optimiser's model gave, so its size is a lower limit. Stiff vibrations are the harmonic ones above 1300 cm⁻¹, of the atoms around the reacting bonds alone. Bader's charges are left out where their basins were doubtful, and on a slab with covalent bonds between like atoms, where their signs can mislead. Löwdin's are on another scale, and are too positive by the electrons that their orbitals miss, as their mean shows. A slab's gap and edges are those of the whole thin slab at its k-points, surface states and underside included, so they aren't the material's own. Those points omit Γ, so they can overstate even the slab's gap, and serve only to compare states. Where a molecule has no bound empty level, its LUMO is a state of its box. The dipole is the whole cell's, and is positive where its positive end is on top.", "in_order": [{"state": "the surface before the step", "is": "a minimum", "stiff_vibrations_per_cm": [2131, 2157], "bonded_neighbours_Å": {"Ge2": "Ge5 2.40, Si4 2.44, Si14 2.52", "Ge5": "Si3 2.38, Si17 2.38, Ge2 2.40"}, "loewdin_charges_e": {"Ge2": -0.13, "Ge5": 0.16, "mean of all atoms": 0.04}, "gap_eV": {"r²SCAN+rVV10": 1.15, "HSE06-D3(BJ)": 1.58}, "band_edges_from_the_vacuum_eV": {"r²SCAN+rVV10": {"highest_filled": -5.23, "lowest_empty": -4.08}, "HSE06-D3(BJ)": {"highest_filled": -5.43, "lowest_empty": -3.86}}, "dipole_e_Å": -0.05}, {"state": "the arriving gas", "is": "a molecule of SiH₄", "lengths_Å": {"Si83–H84": 1.48}, "stiff_vibrations_per_cm": [2237, 2242, 2243, 2244], "bonded_neighbours_Å": {"Si83": "H86 1.48, H85 1.48, H84 1.48, H87 1.48", "H84": "Si83 1.48"}, "loewdin_charges_e": {"Si83": 0.56, "H84": -0.08, "mean of all atoms": 0.05}, "homo_lumo_gap_eV": {"r²SCAN+rVV10": 8.81, "HSE06-D3(BJ)": 9.0}}, {"state": "the path's start", "is": "a minimum", "energy_eV": -0.32, "lengths_Å": {"Si83–Ge2": 3.9, "H84–Ge5": 2.09, "Si83–H84": 1.52}, "stiff_vibrations_per_cm": [1989, 2122, 2153, 2234, 2257, 2270], "bonded_neighbours_Å": {"Ge2": "Ge5 2.43, Si4 2.44, Si14 2.49", "Ge5": "Si3 2.39, Si17 2.39, Ge2 2.43", "Si83": "H86 1.48, H87 1.48, H85 1.48, H84 1.52", "H84": "Si83 1.52"}, "loewdin_charges_e": {"Ge2": -0.18, "Ge5": 0.16, "Si83": 0.6, "H84": -0.09, "mean of all atoms": 0.04}, "gap_eV": {"r²SCAN+rVV10": 1.45, "HSE06-D3(BJ)": 1.87}, "dipole_e_Å": 0.17}, {"state": "the saddle", "is": "a saddle", "energy_eV": 0.36, "lengths_Å": {"Si83–Ge2": 2.82, "H84–Ge5": 1.65, "Si83–H84": 1.8}, "angles_deg": {"H84–Si83–Ge2": 81, "Si83–H84–Ge5": 103}, "imaginary_wavenumber_per_cm": 305, "stiff_vibrations_per_cm": [1653, 2131, 2145, 2151, 2201, 2250], "bonded_neighbours_Å": {"Ge2": "Si4 2.41, Si14 2.42, Si83 2.82, Ge5 2.46", "Ge5": "H84 1.65, Si3 2.39, Si17 2.40, Si83 2.71, Ge2 2.46", "Si83": "H86 1.48, H87 1.48, H85 1.49, H84 1.80, Ge5 2.71, Ge2 2.82", "H84": "Ge5 1.65, Si83 1.80"}, "loewdin_charges_e": {"Ge2": -0.23, "Ge5": 0.06, "Si83": 0.64, "H84": -0.02, "mean of all atoms": 0.04}, "gap_eV": {"r²SCAN+rVV10": 1.61, "HSE06-D3(BJ)": 2.0}, "dipole_e_Å": 0.08}, {"state": "the path's end", "is": "a minimum", "energy_eV": -1.74, "lengths_Å": {"Si83–Ge2": 2.39, "H84–Ge5": 1.54, "Si83–H84": 3.82}, "stiff_vibrations_per_cm": [2050, 2151, 2155, 2199, 2212, 2235], "bonded_neighbours_Å": {"Ge2": "Si4 2.38, Si83 2.39, Si14 2.39, Ge5 2.42", "Ge5": "H84 1.54, Si3 2.37, Si17 2.38, Ge2 2.42", "Si83": "H87 1.48, H85 1.49, H86 1.49, Ge2 2.39", "H84": "Ge5 1.54"}, "loewdin_charges_e": {"Ge2": -0.09, "Ge5": 0.04, "Si83": 0.43, "H84": -0.02, "mean of all atoms": 0.04}, "gap_eV": {"r²SCAN+rVV10": 2.04, "HSE06-D3(BJ)": 2.47}, "dipole_e_Å": -0.01}]}, "structures": {"about": "Positions in Å of the reacting groups and the atoms that hold them, with the vacuum along +z. The slab is periodic in its plane, so two bonded atoms may be printed a cell apart. The minima and saddles are r²SCAN+rVV10's.", "the path's start": "Ge2 3.72 1.05 15.33; Si3 7.70 1.33 14.84; Si4 1.95 2.67 14.88; Ge5 5.59 2.40 14.58; Si14 3.87 0.06 13.06; Si17 5.74 4.12 12.93; Si83 5.55 3.70 17.53; H84 5.86 3.85 16.06; H85 6.02 4.94 18.19; H86 4.09 3.54 17.66; H87 6.28 2.51 18.02", "the saddle": "Ge2 3.73 1.10 15.18; Si3 7.74 1.34 14.84; Si4 1.96 2.70 14.88; Ge5 5.67 2.53 14.66; Si14 3.83 -0.01 13.03; Si17 5.76 4.16 12.91; Si83 5.27 2.14 17.31; H84 5.64 3.40 16.06; H85 6.42 2.85 17.94; H86 4.01 2.75 17.79; H87 5.49 0.72 17.68", "the path's end": "Ge2 3.82 1.34 14.96; Si3 7.72 1.35 14.88; Si4 1.90 2.73 14.88; Ge5 5.80 2.74 14.89; Si14 3.84 -0.03 13.00; Si17 5.77 4.11 12.95; Si83 4.01 0.42 17.16; H84 5.81 3.63 16.15; H85 5.44 0.41 17.54; H86 3.29 1.37 18.05; H87 3.45 -0.94 17.35"}, "run_times": ["relaxations with the learned potential PET-MAD and D3(BJ) (82 atoms): 38 s on 8 vCPUs (Intel Xeon).", "search for the step's paths with the learned potential PET-MAD and D3(BJ) (87 atoms): 870 s on 16 vCPUs (AMD EPYC).", "r²SCAN+rVV10 relaxation in our DFT code, with the learned potential PET-MAD choosing the steps, 2 runs (82 to 87 atoms): 43 to 55 s each on 16 vCPUs (AMD EPYC).", "r²SCAN+rVV10 single point in our DFT code, with a search for lower electronic states, 5 runs (82 to 87 atoms): 61 to 104 s each on 16 vCPUs (AMD EPYC, Intel Xeon).", "r²SCAN+rVV10 relaxation of a molecule in our DFT code, with the learned potential PET-MAD choosing the steps (5 atoms): 19 s on 8 vCPUs (AMD EPYC).", "r²SCAN+rVV10 single point of a molecule in our DFT code, with a search for lower electronic states (5 atoms): 20 s on 8 vCPUs (AMD EPYC).", "r²SCAN+rVV10 search for saddles and their ends in our DFT code, with the learned potential PET-MAD choosing the steps (87 atoms): 804 s on 16 vCPUs (Intel Xeon).", "rev-vdW-DF2 single point of a molecule in our DFT code, with a search for lower electronic states (5 atoms): 10 s on 8 vCPUs (AMD EPYC).", "RPBE single point of a molecule in our DFT code, with a search for lower electronic states (5 atoms): 6 s on 8 vCPUs (AMD EPYC).", "HSE06-D3(BJ) single point of a molecule in our DFT code, with a search for lower electronic states (5 atoms): 15 s on 8 vCPUs (AMD EPYC).", "rev-vdW-DF2 single point in our DFT code, with a search for lower electronic states (82 atoms): 58 s on 16 vCPUs (Intel Xeon).", "RPBE single point in our DFT code, with a search for lower electronic states (82 atoms): 44 s on 16 vCPUs (AMD EPYC).", "HSE06-D3(BJ) single point in our DFT code, with a search for lower electronic states (82 atoms): 13 s on one H200.", "rev-vdW-DF2 single points on 3 structures in our DFT code, with a search for lower electronic states (87 atoms): 136 s on 16 vCPUs (AMD EPYC).", "RPBE single points on 3 structures in our DFT code, with a search for lower electronic states (87 atoms): 118 s on 16 vCPUs (AMD EPYC).", "HSE06-D3(BJ) single points on 3 structures in our DFT code, with a search for lower electronic states (87 atoms): 37 s on one H200.", "r²SCAN+rVV10 force constants by finite differences in our DFT code, 4 runs (82 to 87 atoms): 371 to 823 s each on 16 vCPUs (AMD EPYC, Intel Xeon).", "r²SCAN+rVV10 force constants by finite differences in our DFT code (5 atoms): 48 s on 8 vCPUs (AMD EPYC).", "single points of a molecule or a capped cluster in HSE06-D3(BJ), ωB97M-V, r²SCAN+rVV10, in a triple-zeta basis, in our DFT code, 5 runs (5 to 23 atoms): 3 to 58 s each on 8 vCPUs (AMD EPYC, Intel Xeon).", "CCSD(T) of a molecule or a capped cluster in a triple-zeta basis, with MP2 in a quadruple-zeta one, in our DFT code, 4 runs (18 to 23 atoms): 79 to 226 s each on 16 vCPUs (AMD EPYC).", "CCSD(T) of a molecule or a capped cluster in a triple-zeta basis, with MP2 in a quadruple-zeta one, in our DFT code (5 atoms): 4 s on 8 vCPUs (AMD EPYC)."]}